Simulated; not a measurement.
{"formula": "Mg2MnIrO6", "space_group": "R3", "property": "Mössbauer parameters", "of": {"nucleus": "193Ir"}, "method": {"name": "r²SCAN", "program": "dft", "known_error": "These runs use the DFT code's usual PAW data, as the ground state did."}, "notes": ["The hyperfine field rests on the calculated magnetic order, leaves out its orbital and dipolar parts, which can be as large, and isn't given as a value. It has hardly been tested at this nucleus, and may be several times off.", "Spin–orbit coupling is left out, which can move the gradients at and beside Ir. In our tests it moved some heavy elements' by next to nothing, and Bi's in Bi₂Se₃ by over half.", "The gradients are those of the magnetic state, whose order, uneven filling of the orbitals or slight distortion can give a site a gradient or an asymmetry that the structure's symmetry forbids.", "The gradient at Ir depends on how its open d shell is filled, which spin–orbit coupling, left out here, can change. In our tests on four salts of Fe with nearly degenerate d orbitals, the splittings were mostly 1.6 to 3 times too large.", "The remaining notes are on the crystal's structure and ground state.", "The magnetic orders were compared without spin–orbit coupling, which is strong on Ir, and can change which is lowest.", "r²SCAN+U can choose the wrong magnetic order, or give one to a crystal that really has none."], "caution": "The crystal's structure or ground state is in some doubt; see the notes after the results.", "structure": {"cell": {"a": 5.074, "c": 13.585}, "sites": [["Mg", "3a", 0, 0, 0], ["Mg", "3a", 0, 0, 0.4983], ["Mn", "3a", 0, 0, 0.206], ["Ir", "3a", 0, 0, 0.7029], ["O", "9b", 0.0422, 0.3539, 0.7757], ["O", "9b", 0.0403, 0.6878, 0.2749]], "relaxed_in": "r²SCAN+U (U = 1.7 eV on Mn)", "starting_structure": "a calculated one from the Alexandria database"}, "values": {"sites": {"Ir": {"isomer_shift_mm_per_s": -0.68, "quadrupole_splitting_mm_per_s": 2.56, "Vzz_1e21_V_per_m2": 16.6, "asymmetry": 0, "Vzz_axis": "along c", "contact_hyperfine_field_T": null}}}, "ground_state": {"method": "r²SCAN+U", "program": "dft", "energy_above_hull_meV_per_atom": 96, "magnetic_order": "ferrimagnetic"}, "notes_on_the_results": {"notes": ["The parameters are for atoms at rest. Velocities are for the γ ray of 73 keV. They are calculated without the U, on the structure and in the magnetic order that r²SCAN+U gave. The splitting has the sign of eQVzz, for the ground level's tabulated quadrupole moment Q of +751 mb (Stone, IAEA, INDC(NDS)-0833, 2021).", "At Ir the calculation gives a contact hyperfine field of +55.1 T, counted as positive along the crystal's net spin moment.", "By Löwdin's projections in the DFT code, Ir's d orbitals hold 6.92 electrons, and dxy + dx²−y² − (dxz + dyz)/2 − dz² is +0.18, with z along the axis of Vzz. These counts move charge from anions to cations, so they compare only between sites with like neighbours, and to about 0.03 electron. A positive imbalance makes Vzz more positive, but uneven p orbitals, which aren't counted, often outweigh it.", "The isomer shift is against Ir metal, from the density at the nucleus by a straight line that is fitted to the measured shifts of 7 sites. So few sites make the known error itself unsure, and five of them are complex ions, which we calculated in salts of our own choice.", "The remaining notes are on the crystal's structure and ground state.", "The electrons with a U may settle in several states, and this is the lowest that a search found in this cell.", "The crystal comes out as a metal with its U, which suits insulators: a U favours moments, and an order of charges or orbitals that would open a gap can be missed."]}, "run_times": {"this_property": ["r²SCAN single point with electric field gradients (10 atoms, 16×16×16 k-mesh, spin-polarised): 3.4 min on 16 vCPUs (Intel Xeon).", "r²SCAN single point with electric field gradients on a coarser k-mesh as a check (10 atoms, 2,000 k-points, spin-polarised): 1.7 min on 16 vCPUs (Intel Xeon).", "r²SCAN single point (10 atoms, 98 k-points, spin-polarised): 23 s on 4 vCPUs (AMD EPYC).", "r²SCAN single point, 2 runs (10 atoms, 10×10×10 k-mesh, spin-polarised): 51 to 55 s each on 16 vCPUs (AMD EPYC).", "Together these used 1.9 vCPU-hours."]}}